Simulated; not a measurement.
{"material": "ZrOs on GaN(000-1)", "family": "contacts to nitride semiconductors", "design": {"semiconductor": "GaN", "face": "(000-1)", "contact": "ZrOs"}, "name": "ZrOs on GaN(000-1)", "semiconductor": "GaN", "semiconductor_face": "(000-1)", "contact": "ZrOs", "contact_structure": "relaxed from COD 1523503", "contact_space_group": "Pm-3m", "spin": "none, so any magnetic order is left out", "terminating_element": null, "segregated_element": null, "method": "Periodic cells of alternating semiconductor and contact, each with two interfaces and its own orientation of the contact, which takes the strain. The learned potential PET-MAD chose each cell's endings and arrangement. Our DFT code then relaxed all but the semiconductor's middle in r²SCAN (PAW, 480 eV). A barrier joins r²SCAN's Fermi level to the bulk's HSE06 band edges through the electrostatic potential in that middle, with spin–orbit coupling in the valence edge. It is the named face's, and the interface energy is the mean of that face's and the opposite one's. The interface energy is against the bulk semiconductor and the strained contact, whose strain energy is the learned potential's, at the chemical potentials given, which are in the middle of any range that is left free, and against the pure element for any added atoms. That with no reservoir has each cell at the potentials that favour it least, of those that the two crystals allow. A relaxation has settled once its forces are under 0.12 eV/Å and the next step promises under 0.03 eV, or once they are under 0.35 eV/Å and two steps have gained under 0.03 eV.", "check_against_measurements": {"summary": "This method failed its comparison with measurements on such contacts. Against published electron barriers of 13 contacts on GaN and AlN, it was 1.16 eV off (root mean square), though studies of n-type and p-type layers differ by more than that among themselves. Within one study, the difference between two contacts was 1.00 eV off, which is worse than the 0.42 eV of predicting none. AlGaN₂, BN, most compounds and interface energies are unchecked. That comparison came before the search was made to favour stoichiometric faces, and a rerun of most of its cases was still worse than predicting none. The calculated gaps of GaN and AlN are 3.15 and 5.61 eV, against a measured 3.43 (Liu et al., MRS Proceedings) and 6.02 (Physical Review B 82, 075208, 2010). So these values are this method's, and aren't known to be a real contact's.", "properties": {}}, "notes": ["on this polar face the barrier is rough, as the potential's slope in the semiconductor's middle is followed in a straight line to the face", "every interface is clean and at 0 K; the search lets the outer 3 to 4 Å of each crystal mix, which for a reactive metal can take up most or all of the contact, as that may be only 11 Å thick", "the search is short and can miss the lowest arrangement, and the barriers have no image lowering or band bending", "the k-mesh is shifted to leave out the zone's centre, so states at a band's very edge aren't sampled; a negative barrier means that the Fermi level lies in the band, and its size is rough", "VASP supplied the band edges' small steps from the k-mesh to the true extrema, and the spin–orbit shift", "in choosing the cells, any more or less N than a stoichiometric face has was priced at whichever end of the semiconductor's range of chemical potentials favours it least", "the search could add or remove outer atoms, so the element that meets the contact needn't be the one that usually ends this face"], "caution": "Some of these results are doubtful; see the notes after them.", "electron_barrier_eV": 1.03, "hole_barrier_eV": 2.12, "hse06_band_gap_eV": 3.15, "interface_energy_J_per_m2": 1.8, "interface_energy_with_no_reservoir_J_per_m2": 2.13, "values_are": "means over the cells", "cells_without_a_result": 0, "barrier_standard_error_eV": 0.27, "barrier_standard_error_is": "from the 0.27 eV by which such a contact's cells usually scatter", "chemical_potentials_against_the_elements_eV": {"Ga": -0.65, "N": -0.65, "Zr": -0.63, "Os": -0.63}, "cells": [{"contact_face": "(110)", "contact_strains_percent": [6.6, -4.5], "area_angstrom2": 61.6, "formula": "Ga64N64Os20Zr24", "electron_barrier_eV": 1.03, "hole_barrier_eV": 2.12, "interface_energy_J_per_m2": 1.8, "rough_electron_barrier_at_the_opposite_face_eV": 0.73, "depth_of_the_deepest_atom_whose_bonding_differs_from_the_bulks_angstrom": 5.2, "k_mesh": [6, 2, 1], "largest_force_eV_per_angstrom": 0.113, "relaxation_settled": true, "thickest_mixed_layer_angstrom": 2.0, "contact_atoms": 44, "contact_atoms_over_3.6_angstrom_from_the_semiconductors": 22, "structure_from_the_learned_potential": {"lattice_angstrom": [[4.783, 2.761, 0.0], [-7.971, 8.284, 0.0], [0.039, 0.709, 37.645]], "species": ["Zr", "Zr", "Zr", "Os", "Os", "Os", "Os", "Zr", "Ga", "Os", "Os", "Zr", "Zr", "Zr", "Zr", "N", "Ga", "N", "Ga", "Ga", "Ga", "Ga", "N", "N", "N", "N", "Ga", "N", "N", "Ga", "Ga", "Ga", "Ga", "Ga", "N", "Ga", "N", "N", "N", "N", "Ga", "N", "Ga", "Ga", "Ga", "Ga", "Ga", "Ga", "Ga", "N", "N", "N", "N", "N", "N", "N", "Ga", "Ga", "Ga", "Ga", "Ga", "Ga", "Ga", "N", "N", "N", "N", "N", "N", "N", "Ga", "Ga", "Ga", "Ga", "Ga", "Ga", "Ga", "N", "N", "N", "N", "N", "N", "N", "Ga", "Ga", "Ga", "Ga", "Ga", "Ga", "Ga", "N", "N", "N", "N", "N", "N", "N", "Ga", "Ga", "Ga", "Ga", "Ga", "Ga", "Ga", "N", "N", "N", "N", "N", "N", "N", "Ga", "Ga", "Ga", "Ga", "Ga", "Ga", "Ga", "N", "N", "N", "N", "N", "N", "N", "Ga", "Ga", "Ga", "Ga", "Ga", "Ga", "Ga", "N", "N", "N", "N", "N", "N", "N", "Zr", "Zr", "Zr", "Zr", "Os", "Os", "Ga", "N", "Os", "Zr", "Os", "Zr", "Os", "Zr", "Os", "Zr", "Zr", "Os", "Zr", "Os", "Zr", "Os", "Zr", "Os", "Zr", "Os", "Zr", "Os", "Zr", "Os", "Zr", "Os"], "cartesian_positions_angstrom": [[-2.722, 3.922, -15.685], [0.629, 2.295, -15.567], [-0.969, 8.05, -15.604], [-6.333, 7.982, -15.633], [-3.363, 6.688, -15.58], [2.8, 4.0, -15.609], [-0.292, 5.231, -15.572], [-4.096, 9.64, -15.435], [-1.006, 3.305, -13.66], [-2.493, 8.727, -13.373], [-4.147, 4.542, -13.326], [1.533, 4.467, -13.296], [-1.842, 6.08, -13.271], [-4.93, 7.378, -13.321], [-3.349, 10.848, -11.692], [2.79, 3.824, -11.581], [-1.806, 3.054, -11.142], [-6.465, 9.179, -11.164], [-1.809, 8.398, -10.952], [-3.439, 5.566, -10.882], [-0.075, 5.761, -10.948], [1.438, 2.772, -10.646], [-1.776, 6.544, -10.229], [-0.223, 3.816, -10.396], [-4.972, 6.534, -10.09], [-3.41, 9.467, -10.04], [-4.899, 8.383, -10.493], [-3.288, 3.746, -10.079], [1.642, 2.834, -8.749], [-0.106, 3.764, -8.398], [-1.677, 6.496, -8.231], [-3.218, 9.348, -8.108], [-4.858, 6.508, -8.114], [-3.243, 3.718, -8.159], [-4.832, 8.385, -7.493], [3.077, 3.681, -7.824], [-0.062, 5.526, -7.566], [-1.663, 8.33, -7.519], [-1.603, 2.799, -7.531], [-3.248, 5.569, -7.523], [1.569, 1.26, -7.614], [-0.013, 0.125, -7.423], [-4.774, 8.269, -5.492], [-3.192, 5.529, -5.546], [-1.603, 8.276, -5.538], [-1.577, 2.804, -5.51], [-0.01, 5.513, -5.569], [-0.01, 0.002, -5.428], [1.617, 2.741, -5.542], [-6.367, 9.165, -4.829], [-4.789, 6.429, -4.898], [-3.191, 9.196, -4.883], [-3.201, 3.685, -4.917], [-1.597, 6.44, -4.904], [3.192, 3.718, -4.863], [0.018, 3.69, -4.886], [-6.377, 9.204, -2.917], [-4.783, 6.443, -2.917], [-3.188, 9.204, -2.917], [-3.188, 3.682, -2.917], [-1.594, 6.443, -2.917], [3.188, 3.682, -2.917], [0.0, 3.682, -2.917], [-4.783, 8.284, -2.277], [-3.188, 5.522, -2.277], [-1.594, 8.284, -2.277], [-1.594, 2.761, -2.277], [0.0, 5.522, -2.277], [0.0, 0.0, -2.277], [1.594, 2.761, -2.277], [-4.783, 8.284, -0.32], [-3.188, 5.522, -0.32], [-1.594, 8.284, -0.32], [-1.594, 2.761, -0.32], [0.0, 5.522, -0.32], [0.0, 0.0, -0.32], [1.594, 2.761, -0.32], [-6.377, 9.204, 0.32], [-4.783, 6.443, 0.32], [-3.188, 9.204, 0.32], [-3.188, 3.682, 0.32], [-1.594, 6.443, 0.32], [3.188, 3.682, 0.32], [0.0, 3.682, 0.32], [-6.377, 9.204, 2.277], [-4.783, 6.443, 2.277], [-3.188, 9.204, 2.277], [-3.188, 3.682, 2.277], [-1.594, 6.443, 2.277], [3.188, 3.682, 2.277], [0.0, 3.682, 2.277], [-4.783, 8.284, 2.917], [-3.188, 5.522, 2.917], [-1.594, 8.284, 2.917], [-1.594, 2.761, 2.917], [0.0, 5.522, 2.917], [0.0, 0.0, 2.917], [1.594, 2.761, 2.917], [-4.784, 8.288, 4.857], [-3.188, 5.52, 4.863], [-1.599, 8.287, 4.864], [-1.59, 2.77, 4.867], [0.009, 5.523, 4.865], [0.0, 0.003, 4.86], [1.594, 2.766, 4.869], [-6.378, 9.204, 5.515], [-4.786, 6.45, 5.496], [-3.199, 9.212, 5.516], [-3.183, 3.681, 5.522], [-1.592, 6.442, 5.492], [3.192, 3.686, 5.511], [0.003, 3.683, 5.528], [-4.791, 6.456, 7.431], [3.209, 3.698, 7.447], [-6.369, 9.198, 7.454], [-1.588, 6.429, 7.427], [-3.219, 9.217, 7.46], [-3.185, 3.677, 7.476], [0.004, 3.693, 7.482], [-1.614, 8.286, 8.031], [-3.202, 5.54, 8.062], [1.626, 2.756, 8.095], [-0.001, 5.532, 8.112], [0.006, 0.016, 8.139], [-1.582, 2.75, 8.138], [-4.796, 8.279, 8.142], [-1.663, 8.221, 9.928], [1.674, 2.77, 9.999], [-3.223, 5.597, 9.992], [0.058, 0.041, 10.078], [-0.007, 5.579, 10.089], [-1.551, 2.76, 10.094], [-4.812, 8.218, 10.105], [-3.154, 3.755, 10.627], [0.074, 3.709, 10.652], [-1.632, 6.451, 10.704], [-3.204, 9.198, 10.715], [-4.871, 6.374, 10.714], [1.628, 0.965, 10.822], [3.212, 3.656, 10.869], [-2.541, 4.263, 12.617], [-4.041, 9.923, 12.618], [0.63, 3.226, 12.692], [-5.887, 6.03, 12.653], [-6.596, 8.723, 12.937], [-1.597, 1.746, 12.93], [-0.242, 5.936, 13.235], [-3.001, 8.298, 13.65], [-4.265, 5.164, 14.965], [-4.884, 8.07, 14.967], [-0.957, 3.929, 15.06], [-2.044, 6.736, 15.014], [2.276, 2.498, 15.109], [-0.115, 1.138, 15.1], [-2.502, 9.56, 15.215], [1.522, 5.194, 15.166], [-5.744, 5.994, 17.382], [-3.364, 7.358, 17.386], [-2.574, 4.594, 17.389], [-0.212, 5.989, 17.392], [-4.138, 10.136, 17.423], [-6.504, 8.76, 17.454], [0.631, 3.213, 17.421], [-1.742, 1.837, 17.433], [-1.761, 6.673, 19.704], [-4.177, 5.297, 19.705], [1.39, 5.257, 19.726], [-0.982, 3.897, 19.722], [-4.911, 8.107, 19.74], [-2.534, 9.451, 19.74], [-0.151, 1.152, 19.74], [2.246, 2.555, 19.767]]}, "structure_relaxed_in_r2scan": {"lattice_angstrom": [[4.783, 2.761, 0.0], [-7.971, 8.284, 0.0], [0.146, 0.749, 37.619]], "species": ["Zr", "Zr", "Zr", "Os", "Os", "Os", "Os", "Zr", "Ga", "Os", "Os", "Zr", "Zr", "Zr", "Zr", "N", "Ga", "N", "Ga", "Ga", "Ga", "Ga", "N", "N", "N", "N", "Ga", "N", "N", "Ga", "Ga", "Ga", "Ga", "Ga", "N", "Ga", "N", "N", "N", "N", "Ga", "N", "Ga", "Ga", "Ga", "Ga", "Ga", "Ga", "Ga", "N", "N", "N", "N", "N", "N", "N", "Ga", "Ga", "Ga", "Ga", "Ga", "Ga", "Ga", "N", "N", "N", "N", "N", "N", "N", "Ga", "Ga", "Ga", "Ga", "Ga", "Ga", "Ga", "N", "N", "N", "N", "N", "N", "N", "Ga", "Ga", "Ga", "Ga", "Ga", "Ga", "Ga", "N", "N", "N", "N", "N", "N", "N", "Ga", "Ga", "Ga", "Ga", "Ga", "Ga", "Ga", "N", "N", "N", "N", "N", "N", "N", "Ga", "Ga", "Ga", "Ga", "Ga", "Ga", "Ga", "N", "N", "N", "N", "N", "N", "N", "Ga", "Ga", "Ga", "Ga", "Ga", "Ga", "Ga", "N", "N", "N", "N", "N", "N", "N", "Zr", "Zr", "Zr", "Zr", "Os", "Os", "Ga", "N", "Os", "Zr", "Os", "Zr", "Os", "Zr", "Os", "Zr", "Zr", "Os", "Zr", "Os", "Zr", "Os", "Zr", "Os", "Zr", "Os", "Zr", "Os", "Zr", "Os", "Zr", "Os"], "cartesian_positions_angstrom": [[-2.793, 3.88, -15.671], [0.568, 2.281, -15.538], [-1.071, 7.986, -15.621], [-6.487, 7.924, -15.592], [-3.46, 6.619, -15.56], [2.763, 3.935, -15.62], [-0.371, 5.207, -15.575], [-4.24, 9.541, -15.384], [-1.038, 3.352, -13.636], [-2.653, 8.631, -13.342], [-4.123, 4.436, -13.282], [1.543, 4.411, -13.294], [-1.889, 6.077, -13.234], [-5.007, 7.233, -13.307], [-3.371, 10.864, -11.678], [2.763, 3.816, -11.593], [-1.858, 3.041, -11.131], [-6.51, 9.159, -11.177], [-1.842, 8.412, -10.918], [-3.469, 5.54, -10.88], [-0.099, 5.731, -10.958], [1.392, 2.755, -10.676], [-1.799, 6.538, -10.237], [-0.27, 3.8, -10.388], [-4.987, 6.547, -10.118], [-3.405, 9.476, -10.033], [-4.848, 8.389, -10.65], [-3.33, 3.729, -10.057], [1.621, 2.804, -8.785], [-0.126, 3.736, -8.41], [-1.689, 6.481, -8.239], [-3.235, 9.341, -8.117], [-4.877, 6.519, -8.148], [-3.261, 3.706, -8.15], [-4.837, 8.379, -7.477], [3.012, 3.635, -7.764], [-0.08, 5.508, -7.563], [-1.67, 8.322, -7.526], [-1.627, 2.774, -7.523], [-3.271, 5.57, -7.526], [1.558, 1.239, -7.655], [-0.029, 0.121, -7.411], [-4.779, 8.27, -5.494], [-3.201, 5.528, -5.554], [-1.606, 8.276, -5.547], [-1.576, 2.802, -5.512], [-0.018, 5.507, -5.571], [-0.004, 0.004, -5.429], [1.627, 2.742, -5.543], [-6.365, 9.167, -4.82], [-4.793, 6.429, -4.892], [-3.191, 9.194, -4.877], [-3.204, 3.683, -4.913], [-1.603, 6.439, -4.902], [3.204, 3.721, -4.842], [0.02, 3.688, -4.88], [-6.377, 9.204, -2.917], [-4.783, 6.443, -2.917], [-3.188, 9.204, -2.917], [-3.188, 3.682, -2.917], [-1.594, 6.443, -2.917], [3.188, 3.682, -2.917], [0.0, 3.682, -2.917], [-4.783, 8.284, -2.277], [-3.188, 5.522, -2.277], [-1.594, 8.284, -2.277], [-1.594, 2.761, -2.277], [0.0, 5.522, -2.277], [0.0, 0.0, -2.277], [1.594, 2.761, -2.277], [-4.783, 8.284, -0.32], [-3.188, 5.522, -0.32], [-1.594, 8.284, -0.32], [-1.594, 2.761, -0.32], [0.0, 5.522, -0.32], [0.0, 0.0, -0.32], [1.594, 2.761, -0.32], [-6.377, 9.204, 0.32], [-4.783, 6.443, 0.32], [-3.188, 9.204, 0.32], [-3.188, 3.682, 0.32], [-1.594, 6.443, 0.32], [3.188, 3.682, 0.32], [0.0, 3.682, 0.32], [-6.377, 9.204, 2.277], [-4.783, 6.443, 2.277], [-3.188, 9.204, 2.277], [-3.188, 3.682, 2.277], [-1.594, 6.443, 2.277], [3.188, 3.682, 2.277], [0.0, 3.682, 2.277], [-4.783, 8.284, 2.917], [-3.188, 5.522, 2.917], [-1.594, 8.284, 2.917], [-1.594, 2.761, 2.917], [0.0, 5.522, 2.917], [0.0, 0.0, 2.917], [1.594, 2.761, 2.917], [-4.785, 8.285, 4.863], [-3.189, 5.518, 4.871], [-1.6, 8.283, 4.871], [-1.591, 2.767, 4.872], [0.005, 5.52, 4.874], [-0.001, -0.0, 4.867], [1.593, 2.763, 4.875], [-6.378, 9.202, 5.509], [-4.787, 6.448, 5.492], [-3.198, 9.208, 5.51], [-3.184, 3.679, 5.515], [-1.593, 6.44, 5.496], [3.192, 3.685, 5.504], [0.003, 3.68, 5.522], [-4.795, 6.45, 7.438], [3.207, 3.698, 7.451], [-6.366, 9.195, 7.458], [-1.593, 6.428, 7.447], [-3.214, 9.21, 7.465], [-3.186, 3.674, 7.481], [0.003, 3.688, 7.488], [-1.614, 8.285, 8.039], [-3.21, 5.532, 8.056], [1.626, 2.755, 8.082], [0.001, 5.525, 8.105], [0.005, 0.012, 8.121], [-1.584, 2.752, 8.134], [-4.791, 8.276, 8.13], [-1.656, 8.218, 9.958], [1.68, 2.76, 10.002], [-3.23, 5.586, 10.003], [0.056, 0.036, 10.073], [-0.002, 5.562, 10.094], [-1.547, 2.747, 10.117], [-4.802, 8.221, 10.115], [-3.156, 3.75, 10.651], [0.09, 3.689, 10.648], [-1.635, 6.431, 10.67], [-3.2, 9.206, 10.714], [-4.876, 6.376, 10.725], [1.631, 0.955, 10.793], [3.219, 3.649, 10.846], [-2.49, 4.286, 12.613], [-4.028, 9.926, 12.638], [0.643, 3.212, 12.702], [-5.853, 6.039, 12.697], [-6.536, 8.721, 12.951], [-1.585, 1.771, 12.964], [-0.225, 5.924, 13.241], [-2.963, 8.319, 13.687], [-4.221, 5.164, 15.027], [-4.842, 8.064, 15.001], [-0.906, 3.902, 15.136], [-2.023, 6.729, 15.012], [2.284, 2.498, 15.162], [-0.107, 1.128, 15.104], [-2.457, 9.584, 15.256], [1.559, 5.188, 15.17], [-5.72, 5.982, 17.384], [-3.339, 7.352, 17.406], [-2.546, 4.588, 17.39], [-0.173, 5.967, 17.403], [-4.118, 10.113, 17.424], [-6.491, 8.748, 17.48], [0.645, 3.185, 17.433], [-1.738, 1.816, 17.461], [-1.728, 6.659, 19.688], [-4.137, 5.284, 19.696], [1.412, 5.249, 19.722], [-0.95, 3.883, 19.722], [-4.903, 8.089, 19.753], [-2.522, 9.42, 19.74], [-0.131, 1.116, 19.751], [2.254, 2.529, 19.776]]}}], "notes_on_the_results": {"notes": ["in its cell the two crystals have mixed, so the interface isn't abrupt: the barrier there is that of the mixed layer found, and not of the contact's own crystal and face, and the interface energy includes the heat of that reaction, as far as this thin cell and short search let it go", "the search could add or remove atoms at the chemical potentials given, as if from a reservoir, and the interface energy includes what that gained; had the two crystals been their only source, with pure elements left over, the same cells would give 2.13 J/m², or less if those elements reacted in turn"]}, "run_times": ["structure search with the learned potential PET-MAD, 2 runs (172 to 177 atoms): 819 to 830 s each on 16 vCPUs (AMD EPYC).", "r²SCAN relaxation in our DFT code (172 atoms): 1,037 s on 16 vCPUs (Intel Xeon).", "r²SCAN single point in our DFT code (172 atoms): 967 s on 16 vCPUs (Intel Xeon)."]}